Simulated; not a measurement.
{"film": "amorphous In–Ga–Zn oxide (In:Ga:Zn = 2:1:2)", "defect": "one H in an oxygen vacancy", "method": "Plane-wave PAW DFT in VASP 6.6.1, with the potentials In_d, Ga_d_GW, Zn, O and H, at 450 eV, in a periodic amorphous cell of about 72 metal atoms, made self-consistent at the one k-point (¼, ¼, ¼). Each run begins with a rough one in PBEsol, which in a charged cell gives a BRMIX warning, as it starts from neutral atoms. Every run is a single point at a structure that r²SCAN relaxed in our DFT code, in a cell that a learned potential had quenched. A defect's structure is a minimum from a search about one site. It needn't be the lowest there, nor its charge the stable one. The cell has one defect for about 100 O, and a uniform background cancels any charge. Its O are matched to the perfect film's by the least movement, which also names any vacant site, and a distance from the defect is from the nearest of that site and its H. r²SCAN and LAK are meta-GGAs, and HSE06 is a screened hybrid. A shift is a core electron's binding energy, as XPS sees it, less its element's mean in the perfect cell. An initial-state shift has no hole, and is that of the depth of r²SCAN's 1s level, for the metals too. A shift with the hole comes from the cost in total energy of taking an electron from one atom's O 1s, In 3d, Ga 2p or Zn 2p shell and out of the cell, while the valence electrons relax, without spin, and the atoms and the other core electrons are held. That cost less the 1s level's depth is set against its mean over eight O, or two atoms of that metal, drawn at random from the perfect cell, and the difference is added to the initial-state shift. A defect's cell is aligned with the perfect one on the levels of the half of the atoms that lie furthest from the defect. The atoms described are any hydroxyl's O, the nearest metal to any H on metal and, where electrons are trapped, the nearby metal or pair of metals whose spheres gain most s electrons in r²SCAN. Beside an H, those must also match the metals that hold the electrons in our DFT code. If that leaves no O or no metal, the most changed one is added, which is that within 4 Å whose 1s level the defect moves most, up or down. In, Ga and Zn count as bonded to O within 2.65, 2.35 and 2.5 Å, and to H within 2.45, 2.2 and 2.25, and H to O within 1.3.", "film's_making": "The film is modelled by 7 cubic, periodic and stoichiometric cells of 161 atoms, with no surface and no hydrogen of their own. A learned potential cooled each from a melt, at 10 K/ps from 1,900 to 700 K, at no pressure. 1 more of this film's cells was dropped for beginning to crystallise. r²SCAN relaxed the cells to zero pressure, though a cube keeps a shear stress of about 1 GPa, and aged them: it put a vacancy (neutral, and +2) or a proton at each O, or a hydride beside each metal atom, relaxed, undid that and relaxed again, and kept any form that was over 0.04 eV lower with no O–O or metal–metal bond. A wider search can still find lower ones. A sputtered or ALD film isn't made so, and its structure may differ.", "known_errors": "An initial-state shift can have the wrong sign beside a defect: in our first 450 or so defects, r²SCAN's hole added 0.4 to 1.0 eV at a hydroxyl, and took 0.3 to 1.0 eV from a metal with trapped electrons, 0.2 ± 0.1 from a hydride's metal and 0.1 ± 0.2 from an O beside a vacancy. Beside a charged defect that was alone, with no free carriers, the shifts would be roughly 0.2 eV higher for each positive charge and lower for each negative one, which can be 100% of them, and that isn't added. The few drawn atoms leave the zero of the shifts with a hole unsure by about 0.04 eV, or 8% of a shift of 0.5 eV. In five defects' cells, a cutoff of 600 eV or four k-points moved r²SCAN's shifts by at most 0.01 eV, or 2% of their mean size. Between gases, such shifts were within about 5% of those of PySCF with all electrons, though each metal had only two or three gases. No larger cell was tried, and no second code has repeated a film.", "lab_check": "Against hydroxyls' measured O 1s shifts in eight crystalline hydroxides and oxyhydroxides, r²SCAN's were 14% (0.16 eV) off on average, mostly too small, which passes our bar of 25%. LAK's and HSE06's were 12% off. In amorphous InGaZnO₄, ZnGa₂O₄ and ZnAl₂O₄, seven separations of O 1s from a metal's line, less the same in that metal's own oxide, were 92% (0.23 eV) off in r²SCAN, which misses that bar, though the sources themselves scatter by 0.1 to 0.3 eV. The shifts of metal–metal bonds in GaSe and InSe had the right sign and were 33% too small, but are too few for a test. No shift at a vacancy or a hydride was checked.", "series": "XPS shifts: single H atoms in oxygen vacancies in amorphous In–Ga–Zn oxide (In:Ga:Zn = 2:1:2)", "cell": {"name": "cell 5, site 157", "atoms_with_no_defect": "In28 Ga14 Zn28 O91", "side_Å": 12.76, "film's_density_g/cm³": 6.03}, "charge": "+1", "hydrogen_is": "H on metal", "metals_about_the_vacant_site_in_the_perfect_film": "InGaZn", "atoms_within_4_Å_of_the_defect_or_described_below,_by_their_numbers_in_this_cell,_xyz_in_Å": "the vacant site: -0.04 0.14 0.22; H 160: 0.00 0.00 0.00; Ga 32: -0.66 0.62 -1.32; In 12: 1.24 -1.75 0.31; Zn 47: 2.08 1.12 0.84; O 137: -1.97 1.77 -0.84; O 103: 1.00 -1.89 -1.73; O 78: 1.22 1.00 2.57; O 151: -1.64 -0.72 -2.31; O 106: 1.92 2.16 -0.75; O 107: 2.96 -0.62 0.50; O 138: 0.54 -2.25 2.11; O 97: 0.11 1.21 -2.87; Ga 35: -0.78 -2.34 -2.05; O 102: -0.23 3.23 1.28; In 9: 0.28 -0.62 3.42; Zn 42: -2.08 2.70 0.86; O 74: -1.57 -3.04 -0.57; O 98: -1.78 -1.34 2.88; O 76: -3.54 -0.73 0.99; Ga 39: -3.08 0.02 2.60; In 13: -2.56 -2.75 1.36", "atoms": [{"line": "O 1s of atom 102", "is": "the most changed O within 4 Å", "neighbours_(and_how_many_O_each_metal_has)": "Ga at 1.83 Å (4 O), Zn at 1.91 Å (4 O), Zn at 1.97 Å (4 O)", "from_the_defect_Å": 3.27, "in_the_perfect_film": "Ga at 1.88 Å (4 O), Zn at 1.96 Å (4 O), Zn at 2.00 Å (4 O), Zn at 2.06 Å (4 O)", "moved_from_there_Å": 0.1, "initial-state_shift_in_r²SCAN_eV": -0.24, "of_which_the_change_from_the_perfect_film_eV": -0.76, "shift_with_the_hole_eV": {"r²SCAN": -0.09, "LAK": -0.09, "HSE06": -0.11}}, {"line": "Ga 2p of atom 32", "is": "the nearest metal to an H on metal", "neighbours": "O at 1.81, 1.82 and 1.93 Å; H at 1.60 Å; nearest metal Ga at 3.05 Å", "from_the_defect_Å": 1.6, "in_the_perfect_film": "O at 1.80, 1.83, 1.83 and 1.90 Å; nearest metal Zn at 2.95 Å", "moved_from_there_Å": 0.05, "initial-state_shift_in_r²SCAN_eV": 0.5, "of_which_the_change_from_the_perfect_film_eV": 0.45, "shift_with_the_hole_eV": {"r²SCAN": 0.38, "LAK": 0.39, "HSE06": 0.39}}], "other_atoms_within_4_Å": {"columns": "the atom (and its neighbours), its distance from the defect in Å, its initial-state shift in r²SCAN, and the change in that from the perfect film, in eV", "rows": ["In 12 (4 O and 1 H, was 5 O) 2.16 0.52 0.73", "Zn 47 (4 O) 2.41 -0.15 -0.03", "O 137 (Ga2Zn) 2.75 0.22 -0.19", "O 103 (In2GaZn) 2.75 0.73 0.05", "O 78 (In2Zn) 2.79 -0.06 -0.18", "O 151 (InGa2Zn) 2.92 0.79 -0.05", "O 106 (InGaZn) 2.97 -0.45 -0.24", "O 107 (In2Zn2, was In2Zn) 3.06 0.05 0.69", "O 138 (In3) 3.10 0.15 0.48", "O 97 (In2Ga) 3.11 0.03 0.05", "Ga 35 (4 O) 3.21 0.33 0.01", "In 9 (5 O) 3.30 -0.24 -0.04", "Zn 42 (4 O) 3.33 -0.15 -0.37", "O 74 (In2Ga) 3.47 0.57 0.23", "O 98 (In3Ga) 3.51 0.19 0.18", "O 76 (In2Ga) 3.70 -0.32 -0.08", "Ga 39 (4 O) 3.86 -0.11 -0.06", "In 13 (5 O) 4.00 0.64 0.21"]}, "initial-state_shifts_in_r²SCAN_of_the_cell's_90_O": {"mean_change_from_the_perfect_film_of_the_12_within_4_Å_eV": 0.01, "greatest_eV": {"here": 1.13, "at_the_same_sites_in_the_perfect_film": 1.16}, "number_over_+0.8_eV": {"here": 3, "at_the_same_sites_in_the_perfect_film": 4}}, "rough_addition_to_the_shifts_beside_the_defect_if_it_were_alone,_with_no_background_or_free_carriers,_as_a_point_charge_in_the_film's_calculated_static_permittivity_eV": 0.2, "mean_seconds_for_one_hole_on_16_vCPUs,_with_the_last_two_starting_from_r²SCAN's_orbitals": {"the start in PBEsol": 247, "r²SCAN": 418, "LAK": 579, "HSE06": 2846}, "run_times": ["r²SCAN ground state, with core levels and field gradients, in VASP, 2 runs (161 atoms): 551 to 564 s each on 16 vCPUs (AMD EPYC, Intel Xeon).", "single points with a core hole in r²SCAN, then LAK, then HSE06, in VASP, 2 runs (161 atoms): 3,386 to 4,796 s each on 16 vCPUs (AMD EPYC, Intel Xeon).", "LAK ground state, with core levels and field gradients, in VASP (161 atoms): 899 s on 16 vCPUs (Intel Xeon).", "HSE06 ground state, with core levels and field gradients, in VASP (161 atoms): 2,784 s on 16 vCPUs (Intel Xeon)."]}